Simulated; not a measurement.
{"step": "HCO* → CH* + O*", "face": "Al₃Ti(110)", "about": "Part of a network of reactions for the thermal atomic layer deposition of Al3Ti on itself. The slab was cut from the crystal at rev-vdW-DF2's lattice (a = 3.833, c = 8.610 Å), and is 8.1 Å thick, with its lowest 57% of atoms held and Al outermost. In rev-vdW-DF2 it had the lowest surface energy of 23 endings of 9 low-index faces that aren't polar, each in its smallest cell, at chemical potentials midway between those of the film's equilibria with its two neighbouring solids. In rev-vdW-DF2's tests of this slab with Cl, CO and an adatom, a finer k-mesh than the energies' moved an energy of adsorption by up to 0.03 eV (1.9%), a wider cell (where the site was the same) by 0.007 eV (0.5%), and more held layers by 0.07 eV (4.5%), where the percentages are of those energies' mean size.", "method": "Plane-wave PAW DFT in our DFT code. rev-vdW-DF2 made the structures and vibrations, from starts that learned potentials proposed, and r²SCAN+rVV10, optB88-vdW and RPBE are single points on those structures. optB88-vdW is close kin to rev-vdW-DF2, so their agreement shows little, and RPBE has no dispersion, so it binds large fragments too weakly. A star marks what is adsorbed. Each fragment is alone in its cell on a clean face, where a film that grows is crowded and rough. Energies are electronic, with no zero-point energy unless they say so. The slab is Al66Ti18, with its lowest 48 atoms held, in a cell of 1.40 nm² by 22.5 Å, with a dipole correction. Its k-mesh is 2×2 shifted for structures and 3×3 shifted for energies, which are extrapolated from a Gaussian smearing of 0.2 eV. Each energy had a search for lower electronic states. rev-vdW-DF2's also tested for a magnet, and the other methods have spin only where it found one. Wavenumbers are with the slab held still, so by the reduced mass the stretch of a bond to one of its atoms is too low, by up to about half where that atom is much the lighter. Reactants and products are each at their lowest found, and apart, from runs that aren't among those timed here. Atoms count as bonded within 1.22 times the sum of their covalent radii plus 0.1 Å, and hollows of different stacking aren't told apart.", "search": "The learned potential PET-MAD began 18 scans and 40 guesses with the bonds half made, and refined the lowest, which it also tried at 24 other places. Another learned potential climbed from 32 copies of the lowest tops. DFT tried 3 of the lowest paths, and a lower one may exist. Moves between sites and conformers are taken to be faster than the step. One calculator jumped between all these structures, which is the likely cause of any warning on its trajectory's energy.", "known_errors": ["Against 15 barriers of small molecules on Ru, Rh, Ir and NiAl, derived from measurements (three are those of functionals that match molecular beams, one of them RPBE), the mean absolute error was 0.41 eV (46% of the mean size) in rev-vdW-DF2, 0.50 (55%) in r²SCAN+rVV10, 0.35 (39%) in optB88-vdW and 0.16 (18%) in RPBE. On average rev-vdW-DF2 put the 7 from the gas 0.56 eV (77%) too low, the 5 splittings on the surface 0.29 eV (31%) too low and the 3 recombinations 0.28 eV (22%) too high. In rev-vdW-DF2, 29 differences between them of over 0.2 eV (0.87 on average) were 58% off, and 86% had the right sign. So rev-vdW-DF2 missed our pass mark (0.2 eV and 25%, with differences under 50% off and 85% right in sign). RPBE met it. Trends between faces are barely tested. No measured case had a halogen, a precursor or a large ligand, or was on Mo or a silicide.", "A random 162 steps were searched again on PET-MAD alone, about three times as hard and from another seed. In rev-vdW-DF2 its top was over 0.1 eV lower (about 14% of a typical barrier) in 24, and that much higher in 11. Only 10 of the lower ones were converged saddles that lead to the products, and those were at most 0.5 eV lower.", "As a test of the program alone, VASP made r²SCAN+rVV10 single points on the same structures for 1099 steps of smaller fragments without spin. Its barriers differed from our DFT code's by a mean 0.004 eV (0.6% of their mean size), and by at most 0.03."], "outcome": "The top is a saddle that was converged on DFT's forces, with a negative curvature along its mode. DFT relaxations from its two sides gave the structures before and after it. Those could stop at 0.05 eV/Å, so either may be a shelf and no true minimum.", "top_above_the_reactants_eV": {"rev-vdW-DF2": 0.11, "r²SCAN+rVV10": 0.16, "optB88-vdW": 0.09, "RPBE": 0.15, "range": "0.07 eV, 55% of their mean size (0.07 eV without RPBE)"}, "reaction_energy_eV": {"rev-vdW-DF2": -2.01, "r²SCAN+rVV10": -2.11, "optB88-vdW": -2.09, "RPBE": -1.79, "range": "0.32 eV, 16% of their mean size (0.10 eV without RPBE)", "signs": "agree"}, "rates": {"about": "By transition-state theory, at kT/h over the highest in free energy of the top and the two sides, with no tunnelling, diffusion or count of equivalent paths. Where two fragments meet, a constant is per site, and is to be multiplied by both coverages. The adsorbate's atoms vibrate harmonically on a rigid slab, with imaginary modes and those under 50 cm⁻¹ raised to that, which understates the entropy of what is loosely bound.", "°C": [200, 300, 400], "forward": {"rev-vdW-DF2_zero_point_change_to_the_top_eV": -0.03, "rev-vdW-DF2_prefactor_over_the_top_at_300_°C_per_s": "7.5e+12", "log10_rate_constant_per_s": {"rev-vdW-DF2": [12.0, 12.2, 12.3], "r²SCAN+rVV10": [11.4, 11.7, 11.9], "optB88-vdW": [12.2, 12.4, 12.5], "RPBE": [11.6, 11.8, 12.0], "range": [0.8, 0.7, 0.6], "range_without_RPBE": [0.8, 0.7, 0.6]}}, "backward": {"rev-vdW-DF2_zero_point_change_to_the_top_eV": -0.01, "rev-vdW-DF2_prefactor_over_the_top_at_300_°C_per_s": "1.3e+13", "log10_rate_constant_per_s": {"rev-vdW-DF2": [-9.4, -5.4, -2.6], "r²SCAN+rVV10": [-11.0, -6.8, -3.8], "optB88-vdW": [-10.1, -6.0, -3.1], "RPBE": [-7.5, -3.9, -1.3], "range": [3.5, 2.9, 2.5], "range_without_RPBE": [1.6, 1.4, 1.2]}}}, "in_rev-vdW-DF2": {"apart": {"HCO*": "C to 2 Al and 1 Ti; O to 2 Al", "CH*": "C to 3 Al and 1 Ti", "O*": "O to 2 Al and 1 Ti"}, "along_the_path": {"before": {"eV_against_the_top_on_the_structures_mesh": -0.1, "parting_C1–O3_Å": 1.5, "bonded": "C to 2 Al and 1 Ti; O to 2 Al"}, "top": {"eV_against_the_top_on_the_structures_mesh": 0.0, "parting_C1–O3_Å": 1.74, "bonded": "C to 1 Al and 1 Ti; O to 2 Al"}, "after": {"eV_against_the_top_on_the_structures_mesh": -1.79, "parting_C1–O3_Å": 3.1, "bonded": "C to 3 Al and 1 Ti; O to 2 Al"}}, "at_the_top": {"bonds_to_the_slab_Å": {"C1–Ti(s)": [2.05], "C1–Al(s)": [2.12], "O3–Al(s)": [1.82, 1.83]}, "own_bonds_Å": {"C1–H2": 1.1, "C1–O3": 1.74}, "bader_charge_e": -2.17, "bader_charges_e": {"C1": -0.82, "H2": 0.04, "O3": -1.39}, "work_function_eV": {"clean": 4.3, "with_it": 4.31}, "d_band_centre_of_the_bonded_atoms_when_clean_eV": 1.23, "largest_move_of_a_slab_atom_Å": 0.4, "wavenumbers_cm-1": "339i 131 335 446 487 519 678 1102 2999", "structure_Å": "C1 0.00 0.00 0.61; H2 -0.44 0.34 1.56; O3 0.60 -1.52 1.20; Ti(s) 0.61 0.62 -1.25; Al(s) -0.87 -1.88 0.17; Al(s) 2.03 -1.59 0.07"}}, "run_times": ["a search for a fragment's poses with the learned potential PET-MAD (87 atoms): 162 s on 16 vCPUs (AMD EPYC).", "a search for a step's saddles with the learned potential PET-MAD (87 atoms): 355 s on 16 vCPUs (AMD EPYC).", "rev-vdW-DF2 search for a saddle and its ends in our DFT code, with the learned potential PET-MAD choosing the steps (87 atoms): 620 s on 16 vCPUs (AMD EPYC).", "rev-vdW-DF2 relaxation of a slab in our DFT code (84 atoms): 22 s on 16 vCPUs (AMD EPYC).", "rev-vdW-DF2 single point on a slab in our DFT code, with a search for lower electronic states, 3 runs (84 to 87 atoms): 23 to 612 s each on 16 vCPUs (AMD EPYC, Intel Xeon).", "r²SCAN+rVV10 single point on a slab in our DFT code, with a search for lower electronic states, 2 runs (84 to 87 atoms): 110 to 181 s each on 16 vCPUs (AMD EPYC).", "optB88-vdW single point on a slab in our DFT code, with a search for lower electronic states, 2 runs (84 to 87 atoms): 43 to 101 s each on 16 vCPUs (AMD EPYC, Intel Xeon).", "RPBE single point on a slab in our DFT code, with a search for lower electronic states, 2 runs (84 to 87 atoms): 31 to 39 s each on 16 vCPUs (AMD EPYC, Intel Xeon).", "searches for saddles and their ends with a learned potential, and not DFT (87 atoms): 25 s on one shared H100.", "rev-vdW-DF2 force constants of an adsorbate by finite differences in our DFT code (87 atoms): 435 s on 16 vCPUs (AMD EPYC)."]}